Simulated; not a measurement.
{"formula": "Li2FeO3", "space_group": "C2/m", "property": "Bader charges", "method": {"name": "r²SCAN+U (U = 2.5 eV on Fe), with Bader's analysis of the density", "program": "our DFT code", "known_error": "In our tests on over 100 crystals, our DFT code's and VASP's mean charges of an element differed by 0.01 e in the median, and by about 0.3 e at most, in perchlorates, where our DFT code's match a calculation with all the electrons."}, "notes": ["A Bader charge is not an oxidation state: in a salt it's usually smaller, and in an alloy it also counts how the atoms share the space.", "Our own script averages the atoms' charges, and gives any maximum of the density on a bond between two like atoms of a non-metal or metalloid to those atoms.", "The remaining notes are on the crystal's structure and ground state.", "In our tests on oxides, the gap in r²SCAN with a U missed measured ones by 0.5 eV on average, and was about as often too wide as too narrow.", "r²SCAN+U can choose the wrong magnetic order, or give one to a crystal that really has none."], "structure": {"cell": {"a": 5.202, "b": 8.362, "c": 5.172, "beta": 113.7}, "sites": [["Li", "2a", 0, 0, 0], ["Li", "2d", 0, 0.5, 0.5], ["Li", "4g", 0, 0.3351, 0], ["Fe", "4h", 0, 0.1708, 0.5], ["O", "4i", 0.2091, 0, 0.7317], ["O", "8j", 0.239, 0.3207, 0.7277]], "relaxed_in": "r²SCAN+U (U = 2.5 eV on Fe)", "starting_structure": "a calculated one from the Materials Project"}, "values": {"mean_charges_e": {"Li": 0.9, "Fe": 1.93, "O": -1.24}, "mean_basin_volumes_Å3": {"Li": 2.9, "Fe": 6.8, "O": 13.0}}, "ground_state": {"method": "r²SCAN+U", "program": "our DFT code", "energy_above_hull_meV_per_atom": 1, "magnetic_order": "antiferromagnetic"}, "run_times": {"this_property": ["Our DFT code, r²SCAN+U single point with Bader charges (24 atoms, 180 k-points, spin-polarised): 30 s on 16 vCPUs (Intel Xeon)."]}}